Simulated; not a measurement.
{"formula": "ScIr2", "space_group": "Fd-3m", "property": "optical response and colour of a metal", "method": {"name": "r²SCAN", "program": "dft", "known_error": "In our tests on 21 metals, its reflectance near 633 nm missed the measured one by 4 percentage points in the median, but by 19 to 28 in copper, TiN and AuAl₂, and in an earlier test by 38 in VN."}, "notes": ["The spectrum is that of independent particles, without local fields or spin–orbit coupling. The free electrons' damping isn't calculated, but taken as 0.1 eV. The transitions between bands are smeared by 0.1 eV, and their lifetimes, which would smooth peaks and dips, are left out.", "A reflectance is a flat surface's at normal incidence, and the colour is that of its mirror reflection in daylight. They and ε are means over polarisations. The film is free-standing and has that mean ε, and the sunlight is AM1.5G. The sphere is far smaller than the wavelength, and a value for a range is a mean over photon energy.", "The lowest plasmon is taken as the first energy at which ε₁ rises through zero with an ε₂ under 2, or under 5 if that zero is sharp. The strongest peak of energy loss can lie far higher. Over 8 eV ε₁ often grazes zero, so the plasmon can be many eV wide, and another zero could have counted. Its energy hasn't been tested against measurement.", "The remaining notes are on the crystal's structure and ground state.", "A real form can lie above another if it is made at high pressure or temperature. DFT can also misrank two forms, as r²SCAN puts rutile above anatase, and hcp Co above bcc."], "caution": "The crystal's structure or ground state is in some doubt; see the notes after the results.", "values": {"unscreened_plasma_energy_of_free_electrons_eV": 2.89, "lowest_plasmon_eV": 15.29, "interband_onset_eV": null, "reflectance_percent": {"450 nm": 72, "550 nm": 72, "633 nm": 69, "650 nm": 68}, "permittivity_at_633_nm": {"ε1": -1.7, "ε2": 54}, "interband_ε2": {"0.5 eV": 79, "0.75 eV": 81, "1 eV": 66, "1.25 eV": 49, "1.5 eV": 41, "2 eV": 54, "3 eV": 14, "5 eV": 8.3}, "plasmonic_quality_−ε1/ε2_at_633_nm": 0.03, "colour_CIELAB": {"L*": 88, "a*": -2, "b*": 0, "C*": 2}, "sunlight_absorbed_by_an_opaque_piece_percent": 32, "daylight_through_a_10_nm_film_percent": 8, "absorption_of_a_small_sphere_in_water_um2_per_um3": {"400 to 700 nm": 8.0, "700 to 1350 nm": 2.9}, "mean_interband_ε2_from_800_to_2500_nm": 63}, "structure": {"origin_choice": 2, "cell": {"a": 7.359}, "sites": [["Sc", "8a", 0.125, 0.125, 0.125], ["Ir", "16d", 0.5, 0.5, 0.5]], "relaxed_in": "r²SCAN", "starting_structure": "a measured one from the Crystallography Open Database"}, "ground_state": {"method": "r²SCAN", "program": "dft", "energy_above_hull_meV_per_atom": 37, "magnetic_order": "none"}, "notes_on_the_results": {"notes": ["The mean ε₁ first rises through zero at 0.32 eV, but with an ε₂ of 112 that is too damped to count as a plasmon. The lowest zero that is sharp, or has little loss, is the plasmon at 15.29 eV.", "Up to 8 eV, the mean ε₂ of the transitions between bands has local peaks of 54 at 1.9 eV and 7.5 at 6.6 eV. It is already over 1 at 0.3 eV, the lowest energy that is looked at, so no onset is given. A clear window, in which it stays under 1 just above the plasmon, is looked for only where the plasmon lies under 5 eV.", "The absorption of a small sphere of it in water has no strong, clear peak between 0.5 and 5 eV, but rises to 65 μm² per μm³ by 5 eV. The sphere's plasmon needs ε₁ near −3.5 and a small ε₂.", "The remaining notes are on the crystal's structure and ground state.", "The crystal lies 37 meV per atom above another structure of this formula, one from OQMD in space group P6_3/mmc."]}, "run_times": {"this_property": ["r²SCAN single point with independent-particle optics (6 atoms, 9×9×9 k-mesh, 61 empty bands): 74 s on 4 vCPUs (AMD EPYC)."]}}